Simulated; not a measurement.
{"series": "A free film of ZrO2, 6 layers of cations thick, with 4 in each, at its crystal's own lattice, doped with 1 × (1 Ca for Zr and 1 O vacancy) in the cell", "what_changes": "the phase and its face", "about": "These values are gathered from the members' own records, and the series may have further members that aren't given here. A pair of members is compared in the methods that have both. The methods disagree on it if two put it in opposite orders, each by more than any stated margin, and it's otherwise too close to tell if one is within that margin. Signs are counted likewise. A percentage is null where the mean size is within the margin. Agreement between methods doesn't show that they're right.", "quantities": [{"quantity": "the segregation energy from the middle to the top layer, in eV for each atom of the first-named dopant", "methods_and_checks": ["Single points, in VASP unless another code is named, on r²SCAN+rVV10 structures that the learned potential PET-MAD searched, at 0 K with static nuclei. One-shot HSE06 is HSE06's energy and levels on r²SCAN+rVV10's orbitals, without self-consistency. Each member is in the lowest form that was found to keep its phase and its dopants' depth, and their sites in those needn't be alike. r²SCAN+rVV10's segregation energies, against 4 estimated from annealed surfaces (Y in ZrO2 and Al2O3, Ca in MgO and Mg in Al2O3): 143% off on average (our mark is 50%), and 3 are too large in size; 4 of 4 have the right sign. This missed our marks. Their trends across dopants, and the solution energies, are unchecked. A search with twice the effort, from another seed, found a lower form, by over 0.05 eV a cell, in 3 of 35 of the dopants' depths that keep their phase. The largest gain was 1.05 eV a cell, or 70% of their mean solution energy."], "members": [{"member": "monoclinic (P2₁/c), (-111)", "note": "Its record lists doubts. With the dopants in the second layer, the O vacancy has ended at or partly at the top face, so the values there include its own segregation.", "r²SCAN+rVV10": -2.061, "r²SCAN": -1.966, "PBEsol": -1.933, "LDA": -2.066, "one-shot HSE06": -1.981}, {"member": "monoclinic (P2₁/c), (001)", "note": "Its record lists doubts. With the dopants in the second layer, the O vacancy has ended at or partly at the top face, so the values there include its own segregation.", "r²SCAN+rVV10": -1.722, "r²SCAN": -1.669, "PBEsol": -1.613, "LDA": -1.792, "one-shot HSE06": -1.659}, {"member": "polar orthorhombic (Pca2₁), (001), with 2 × (OH⁻ added on the polarisation's positive face and H⁺ added on its negative one)", "note": "Its record lists doubts. With the dopants in the middle, the bonds of a face's layer change by 0.47 Å, though the film passes our mark, so the values that count from it include that rearrangement. Its top is the polarisation's negative face.", "r²SCAN+rVV10": -0.832, "r²SCAN": -0.701, "PBEsol": -0.707, "LDA": -0.872, "one-shot HSE06": -0.668}, {"member": "polar orthorhombic (Pca2₁), (100)", "note": "Its record lists doubts. With the dopants in the second layer, the O vacancy has ended at or partly at the top face, so the values there include its own segregation. With the dopants in the middle, the bonds of a face's layer change by 0.38 Å, though the film passes our mark, so the values that count from it include that rearrangement.", "r²SCAN+rVV10": -1.237, "r²SCAN": -1.123, "PBEsol": -1.164, "LDA": -1.363, "one-shot HSE06": -1.143}, {"member": "tetragonal (P4₂/nmc), (101)", "note": "Its record lists doubts. With the dopants in the middle, the bonds of a face's layer change by 0.39 Å, though the film passes our mark, so the values that count from it include that rearrangement.", "r²SCAN+rVV10": -1.54, "r²SCAN": -1.465, "PBEsol": -1.399, "LDA": -1.494, "one-shot HSE06": -1.481}], "agreement": {"margin": 0.03, "all methods": {"on_each_member's_sign": {"agree": 5, "disagree": 0}, "on_each_pair's_order": {"agree": 10, "disagree": 0}}, "r²SCAN against r²SCAN+rVV10": {"on_each_member's_sign": {"agree": 5, "disagree": 0}, "on_each_pair's_order": {"agree": 10, "disagree": 0}, "mean_difference": 0.0936, "mean_absolute_difference_as_percent_of_the_mean_size": 6.3, "mean_absolute_difference_in_changes_between_members_as_percent_of_their_mean_size": 6.6}, "PBEsol against r²SCAN+rVV10": {"on_each_member's_sign": {"agree": 5, "disagree": 0}, "on_each_pair's_order": {"agree": 10, "disagree": 0}, "mean_difference": 0.115, "mean_absolute_difference_as_percent_of_the_mean_size": 7.8, "mean_absolute_difference_in_changes_between_members_as_percent_of_their_mean_size": 5.3}, "LDA against r²SCAN+rVV10": {"on_each_member's_sign": {"agree": 5, "disagree": 0}, "on_each_pair's_order": {"agree": 10, "disagree": 0}, "mean_difference": -0.039, "mean_absolute_difference_as_percent_of_the_mean_size": 3.9, "mean_absolute_difference_in_changes_between_members_as_percent_of_their_mean_size": 13.9}, "one-shot HSE06 against r²SCAN+rVV10": {"on_each_member's_sign": {"agree": 5, "disagree": 0}, "on_each_pair's_order": {"agree": 10, "disagree": 0}, "mean_difference": 0.092, "mean_absolute_difference_as_percent_of_the_mean_size": 6.2, "mean_absolute_difference_in_changes_between_members_as_percent_of_their_mean_size": 8.2}}}, {"quantity": "the segregation energy from the middle to the second layer, in eV for each atom of the first-named dopant", "methods_and_checks": ["Single points, in VASP unless another code is named, on r²SCAN+rVV10 structures that the learned potential PET-MAD searched, at 0 K with static nuclei. One-shot HSE06 is HSE06's energy and levels on r²SCAN+rVV10's orbitals, without self-consistency. Each member is in the lowest form that was found to keep its phase and its dopants' depth, and their sites in those needn't be alike. r²SCAN+rVV10's segregation energies, against 4 estimated from annealed surfaces (Y in ZrO2 and Al2O3, Ca in MgO and Mg in Al2O3): 143% off on average (our mark is 50%), and 3 are too large in size; 4 of 4 have the right sign. This missed our marks. Their trends across dopants, and the solution energies, are unchecked. A search with twice the effort, from another seed, found a lower form, by over 0.05 eV a cell, in 3 of 35 of the dopants' depths that keep their phase. The largest gain was 1.05 eV a cell, or 70% of their mean solution energy."], "members": [{"member": "monoclinic (P2₁/c), (-111)", "note": "Its record lists doubts. With the dopants in the second layer, the O vacancy has ended at or partly at the top face, so the values there include its own segregation.", "r²SCAN+rVV10": -1.023, "r²SCAN": -0.935, "PBEsol": -0.931, "LDA": -1.115, "one-shot HSE06": -0.947}, {"member": "monoclinic (P2₁/c), (001)", "note": "Its record lists doubts. With the dopants in the second layer, the O vacancy has ended at or partly at the top face, so the values there include its own segregation.", "r²SCAN+rVV10": -0.685, "r²SCAN": -0.762, "PBEsol": -0.658, "LDA": -0.579, "one-shot HSE06": -0.922}, {"member": "polar orthorhombic (Pca2₁), (100)", "note": "Its record lists doubts. With the dopants in the second layer, the O vacancy has ended at or partly at the top face, so the values there include its own segregation. With the dopants in the middle, the bonds of a face's layer change by 0.38 Å, though the film passes our mark, so the values that count from it include that rearrangement.", "r²SCAN+rVV10": -0.556, "r²SCAN": -0.481, "PBEsol": -0.597, "LDA": -0.7, "one-shot HSE06": -0.522}, {"member": "tetragonal (P4₂/nmc), (101)", "note": "Its record lists doubts. With the dopants in the middle, the bonds of a face's layer change by 0.39 Å, though the film passes our mark, so the values that count from it include that rearrangement.", "r²SCAN+rVV10": -0.836, "r²SCAN": -0.819, "PBEsol": -0.796, "LDA": -0.838, "one-shot HSE06": -0.832}], "agreement": {"margin": 0.03, "all methods": {"on_each_member's_sign": {"agree": 4, "disagree": 0}, "on_each_pair's_order": {"agree": 3, "disagree": 2, "too_close_to_tell": 1}}, "r²SCAN against r²SCAN+rVV10": {"on_each_member's_sign": {"agree": 4, "disagree": 0}, "on_each_pair's_order": {"agree": 6, "disagree": 0}, "mean_difference": 0.0257, "mean_absolute_difference_as_percent_of_the_mean_size": 8.3, "mean_absolute_difference_in_changes_between_members_as_percent_of_their_mean_size": 35.6}, "PBEsol against r²SCAN+rVV10": {"on_each_member's_sign": {"agree": 4, "disagree": 0}, "on_each_pair's_order": {"agree": 6, "disagree": 0}, "mean_difference": 0.0295, "mean_absolute_difference_as_percent_of_the_mean_size": 6.5, "mean_absolute_difference_in_changes_between_members_as_percent_of_their_mean_size": 26.5}, "LDA against r²SCAN+rVV10": {"on_each_member's_sign": {"agree": 4, "disagree": 0}, "on_each_pair's_order": {"agree": 5, "disagree": 1}, "mean_difference": -0.033, "mean_absolute_difference_as_percent_of_the_mean_size": 11.1, "mean_absolute_difference_in_changes_between_members_as_percent_of_their_mean_size": 54.1}, "one-shot HSE06 against r²SCAN+rVV10": {"on_each_member's_sign": {"agree": 4, "disagree": 0}, "on_each_pair's_order": {"agree": 4, "disagree": 1, "too_close_to_tell": 1}, "mean_difference": -0.0307, "mean_absolute_difference_as_percent_of_the_mean_size": 11.3, "mean_absolute_difference_in_changes_between_members_as_percent_of_their_mean_size": 62.4}}}, {"quantity": "the segregation energy from the second to the top layer, in eV for each atom of the first-named dopant", "methods_and_checks": ["Single points, in VASP unless another code is named, on r²SCAN+rVV10 structures that the learned potential PET-MAD searched, at 0 K with static nuclei. One-shot HSE06 is HSE06's energy and levels on r²SCAN+rVV10's orbitals, without self-consistency. Each member is in the lowest form that was found to keep its phase and its dopants' depth, and their sites in those needn't be alike. r²SCAN+rVV10's segregation energies, against 4 estimated from annealed surfaces (Y in ZrO2 and Al2O3, Ca in MgO and Mg in Al2O3): 143% off on average (our mark is 50%), and 3 are too large in size; 4 of 4 have the right sign. This missed our marks. Their trends across dopants, and the solution energies, are unchecked. A search with twice the effort, from another seed, found a lower form, by over 0.05 eV a cell, in 3 of 35 of the dopants' depths that keep their phase. The largest gain was 1.05 eV a cell, or 70% of their mean solution energy."], "members": [{"member": "monoclinic (P2₁/c), (-111)", "note": "Its record lists doubts. With the dopants in the second layer, the O vacancy has ended at or partly at the top face, so the values there include its own segregation.", "r²SCAN+rVV10": -1.038, "r²SCAN": -1.031, "PBEsol": -1.002, "LDA": -0.951, "one-shot HSE06": -1.035}, {"member": "monoclinic (P2₁/c), (001)", "note": "Its record lists doubts. With the dopants in the second layer, the O vacancy has ended at or partly at the top face, so the values there include its own segregation.", "r²SCAN+rVV10": -1.038, "r²SCAN": -0.907, "PBEsol": -0.955, "LDA": -1.213, "one-shot HSE06": -0.737}, {"member": "polar orthorhombic (Pca2₁), (100)", "note": "Its record lists doubts. With the dopants in the second layer, the O vacancy has ended at or partly at the top face, so the values there include its own segregation. With the dopants in the middle, the bonds of a face's layer change by 0.38 Å, though the film passes our mark, so the values that count from it include that rearrangement.", "r²SCAN+rVV10": -0.68, "r²SCAN": -0.641, "PBEsol": -0.566, "LDA": -0.663, "one-shot HSE06": -0.621}, {"member": "tetragonal (P4₂/nmc), (101)", "note": "Its record lists doubts. With the dopants in the middle, the bonds of a face's layer change by 0.39 Å, though the film passes our mark, so the values that count from it include that rearrangement.", "r²SCAN+rVV10": -0.704, "r²SCAN": -0.646, "PBEsol": -0.603, "LDA": -0.656, "one-shot HSE06": -0.649}], "agreement": {"margin": 0.03, "all methods": {"on_each_member's_sign": {"agree": 4, "disagree": 0}, "on_each_pair's_order": {"agree": 4, "disagree": 1, "too_close_to_tell": 1}}, "r²SCAN against r²SCAN+rVV10": {"on_each_member's_sign": {"agree": 4, "disagree": 0}, "on_each_pair's_order": {"agree": 4, "disagree": 0, "too_close_to_tell": 2}, "mean_difference": 0.0588, "mean_absolute_difference_as_percent_of_the_mean_size": 6.8, "mean_absolute_difference_in_changes_between_members_as_percent_of_their_mean_size": 27.8}, "PBEsol against r²SCAN+rVV10": {"on_each_member's_sign": {"agree": 4, "disagree": 0}, "on_each_pair's_order": {"agree": 4, "disagree": 0, "too_close_to_tell": 2}, "mean_difference": 0.0835, "mean_absolute_difference_as_percent_of_the_mean_size": 9.7, "mean_absolute_difference_in_changes_between_members_as_percent_of_their_mean_size": 17.9}, "LDA against r²SCAN+rVV10": {"on_each_member's_sign": {"agree": 4, "disagree": 0}, "on_each_pair's_order": {"agree": 4, "disagree": 0, "too_close_to_tell": 2}, "mean_difference": -0.00575, "mean_absolute_difference_as_percent_of_the_mean_size": 9.5, "mean_absolute_difference_in_changes_between_members_as_percent_of_their_mean_size": 58.0}, "one-shot HSE06 against r²SCAN+rVV10": {"on_each_member's_sign": {"agree": 4, "disagree": 0}, "on_each_pair's_order": {"agree": 4, "disagree": 0, "too_close_to_tell": 2}, "mean_difference": 0.105, "mean_absolute_difference_as_percent_of_the_mean_size": 12.1, "mean_absolute_difference_in_changes_between_members_as_percent_of_their_mean_size": 63.8}}}, {"quantity": "the solution energy in the middle, against the dopants' and the host's own compounds, in eV for each atom of the first-named dopant", "methods_and_checks": ["Single points, in VASP unless another code is named, on r²SCAN+rVV10 structures that the learned potential PET-MAD searched, at 0 K with static nuclei. One-shot HSE06 is HSE06's energy and levels on r²SCAN+rVV10's orbitals, without self-consistency. Each member is in the lowest form that was found to keep its phase and its dopants' depth, and their sites in those needn't be alike. r²SCAN+rVV10's segregation energies, against 4 estimated from annealed surfaces (Y in ZrO2 and Al2O3, Ca in MgO and Mg in Al2O3): 143% off on average (our mark is 50%), and 3 are too large in size; 4 of 4 have the right sign. This missed our marks. Their trends across dopants, and the solution energies, are unchecked. A search with twice the effort, from another seed, found a lower form, by over 0.05 eV a cell, in 3 of 35 of the dopants' depths that keep their phase. The largest gain was 1.05 eV a cell, or 70% of their mean solution energy."], "members": [{"member": "monoclinic (P2₁/c), (-111)", "note": "Its record lists doubts. With the dopants in the second layer, the O vacancy has ended at or partly at the top face, so the values there include its own segregation.", "r²SCAN+rVV10": 1.504, "r²SCAN": 1.403, "PBEsol": 1.348, "LDA": 1.471, "one-shot HSE06": 1.336}, {"member": "monoclinic (P2₁/c), (001)", "note": "Its record lists doubts. With the dopants in the second layer, the O vacancy has ended at or partly at the top face, so the values there include its own segregation.", "r²SCAN+rVV10": 1.074, "r²SCAN": 1.091, "PBEsol": 0.985, "LDA": 0.951, "one-shot HSE06": 1.12}, {"member": "polar orthorhombic (Pca2₁), (001), with 2 × (OH⁻ added on the polarisation's positive face and H⁺ added on its negative one)", "note": "Its record lists doubts. With the dopants in the middle, the bonds of a face's layer change by 0.47 Å, though the film passes our mark, so the values that count from it include that rearrangement. Its top is the polarisation's negative face.", "r²SCAN+rVV10": 0.026, "r²SCAN": -0.122, "PBEsol": -0.173, "LDA": -0.036, "one-shot HSE06": -0.259}, {"member": "polar orthorhombic (Pca2₁), (100)", "note": "Its record lists doubts. With the dopants in the second layer, the O vacancy has ended at or partly at the top face, so the values there include its own segregation. With the dopants in the middle, the bonds of a face's layer change by 0.38 Å, though the film passes our mark, so the values that count from it include that rearrangement.", "r²SCAN+rVV10": 1.163, "r²SCAN": 1.084, "PBEsol": 0.907, "LDA": 0.906, "one-shot HSE06": 0.961}, {"member": "tetragonal (P4₂/nmc), (101)", "note": "Its record lists doubts. With the dopants in the middle, the bonds of a face's layer change by 0.39 Å, though the film passes our mark, so the values that count from it include that rearrangement.", "r²SCAN+rVV10": 0.237, "r²SCAN": 0.091, "PBEsol": 0.083, "LDA": 0.258, "one-shot HSE06": -0.043}], "agreement": {"margin": 0.03, "all methods": {"on_each_member's_sign": {"agree": 3, "disagree": 1, "too_close_to_tell": 1}, "on_each_pair's_order": {"agree": 9, "disagree": 1}}, "r²SCAN against r²SCAN+rVV10": {"on_each_member's_sign": {"agree": 4, "disagree": 0, "too_close_to_tell": 1}, "on_each_pair's_order": {"agree": 9, "disagree": 0, "too_close_to_tell": 1}, "mean_difference": -0.0914, "mean_absolute_difference_as_percent_of_the_mean_size": 12.3, "mean_absolute_difference_in_changes_between_members_as_percent_of_their_mean_size": 10.2}, "PBEsol against r²SCAN+rVV10": {"on_each_member's_sign": {"agree": 4, "disagree": 0, "too_close_to_tell": 1}, "on_each_pair's_order": {"agree": 9, "disagree": 1}, "mean_difference": -0.171, "mean_absolute_difference_as_percent_of_the_mean_size": 21.3, "mean_absolute_difference_in_changes_between_members_as_percent_of_their_mean_size": 9.8}, "LDA against r²SCAN+rVV10": {"on_each_member's_sign": {"agree": 4, "disagree": 0, "too_close_to_tell": 1}, "on_each_pair's_order": {"agree": 9, "disagree": 1}, "mean_difference": -0.0908, "mean_absolute_difference_as_percent_of_the_mean_size": 12.4, "mean_absolute_difference_in_changes_between_members_as_percent_of_their_mean_size": 16.6}, "one-shot HSE06 against r²SCAN+rVV10": {"on_each_member's_sign": {"agree": 3, "disagree": 1, "too_close_to_tell": 1}, "on_each_pair's_order": {"agree": 9, "disagree": 1}, "mean_difference": -0.178, "mean_absolute_difference_as_percent_of_the_mean_size": 24.5, "mean_absolute_difference_in_changes_between_members_as_percent_of_their_mean_size": 19.9}}}, {"quantity": "the solution energy in the top layer, against the dopants' and the host's own compounds, in eV for each atom of the first-named dopant", "methods_and_checks": ["Single points, in VASP unless another code is named, on r²SCAN+rVV10 structures that the learned potential PET-MAD searched, at 0 K with static nuclei. One-shot HSE06 is HSE06's energy and levels on r²SCAN+rVV10's orbitals, without self-consistency. Each member is in the lowest form that was found to keep its phase and its dopants' depth, and their sites in those needn't be alike. r²SCAN+rVV10's segregation energies, against 4 estimated from annealed surfaces (Y in ZrO2 and Al2O3, Ca in MgO and Mg in Al2O3): 143% off on average (our mark is 50%), and 3 are too large in size; 4 of 4 have the right sign. This missed our marks. Their trends across dopants, and the solution energies, are unchecked. A search with twice the effort, from another seed, found a lower form, by over 0.05 eV a cell, in 3 of 35 of the dopants' depths that keep their phase. The largest gain was 1.05 eV a cell, or 70% of their mean solution energy."], "members": [{"member": "monoclinic (P2₁/c), (-111)", "note": "Its record lists doubts. With the dopants in the second layer, the O vacancy has ended at or partly at the top face, so the values there include its own segregation.", "r²SCAN+rVV10": -0.557, "r²SCAN": -0.563, "PBEsol": -0.585, "LDA": -0.595, "one-shot HSE06": -0.645}, {"member": "monoclinic (P2₁/c), (001)", "note": "Its record lists doubts. With the dopants in the second layer, the O vacancy has ended at or partly at the top face, so the values there include its own segregation.", "r²SCAN+rVV10": -0.648, "r²SCAN": -0.579, "PBEsol": -0.628, "LDA": -0.841, "one-shot HSE06": -0.539}, {"member": "polar orthorhombic (Pca2₁), (001), with 2 × (OH⁻ added on the polarisation's positive face and H⁺ added on its negative one)", "note": "Its record lists doubts. With the dopants in the middle, the bonds of a face's layer change by 0.47 Å, though the film passes our mark, so the values that count from it include that rearrangement. Its top is the polarisation's negative face.", "r²SCAN+rVV10": -0.806, "r²SCAN": -0.823, "PBEsol": -0.88, "LDA": -0.908, "one-shot HSE06": -0.927}, {"member": "polar orthorhombic (Pca2₁), (100)", "note": "Its record lists doubts. With the dopants in the second layer, the O vacancy has ended at or partly at the top face, so the values there include its own segregation. With the dopants in the middle, the bonds of a face's layer change by 0.38 Å, though the film passes our mark, so the values that count from it include that rearrangement.", "r²SCAN+rVV10": -0.074, "r²SCAN": -0.039, "PBEsol": -0.256, "LDA": -0.457, "one-shot HSE06": -0.182}, {"member": "tetragonal (P4₂/nmc), (101)", "note": "Its record lists doubts. With the dopants in the middle, the bonds of a face's layer change by 0.39 Å, though the film passes our mark, so the values that count from it include that rearrangement.", "r²SCAN+rVV10": -1.303, "r²SCAN": -1.374, "PBEsol": -1.316, "LDA": -1.236, "one-shot HSE06": -1.524}], "agreement": {"margin": 0.03, "all methods": {"on_each_member's_sign": {"agree": 5, "disagree": 0}, "on_each_pair's_order": {"agree": 9, "disagree": 1}}, "r²SCAN against r²SCAN+rVV10": {"on_each_member's_sign": {"agree": 5, "disagree": 0}, "on_each_pair's_order": {"agree": 9, "disagree": 0, "too_close_to_tell": 1}, "mean_difference": 0.002, "mean_absolute_difference_as_percent_of_the_mean_size": 5.8, "mean_absolute_difference_in_changes_between_members_as_percent_of_their_mean_size": 12.3}, "PBEsol against r²SCAN+rVV10": {"on_each_member's_sign": {"agree": 5, "disagree": 0}, "on_each_pair's_order": {"agree": 10, "disagree": 0}, "mean_difference": -0.0554, "mean_absolute_difference_as_percent_of_the_mean_size": 9.4, "mean_absolute_difference_in_changes_between_members_as_percent_of_their_mean_size": 17.2}, "LDA against r²SCAN+rVV10": {"on_each_member's_sign": {"agree": 5, "disagree": 0}, "on_each_pair's_order": {"agree": 10, "disagree": 0}, "mean_difference": -0.13, "mean_absolute_difference_as_percent_of_the_mean_size": 23.1, "mean_absolute_difference_in_changes_between_members_as_percent_of_their_mean_size": 39.0}, "one-shot HSE06 against r²SCAN+rVV10": {"on_each_member's_sign": {"agree": 5, "disagree": 0}, "on_each_pair's_order": {"agree": 9, "disagree": 1}, "mean_difference": -0.0858, "mean_absolute_difference_as_percent_of_the_mean_size": 19.1, "mean_absolute_difference_in_changes_between_members_as_percent_of_their_mean_size": 25.6}}}, {"quantity": "the change in the top's vacuum level over the bottom's, with the dopants in the top layer, in eV", "methods_and_checks": [{"for": ["monoclinic (P2₁/c), (-111)", "monoclinic (P2₁/c), (001)", "polar orthorhombic (Pca2₁), (100)", "tetragonal (P4₂/nmc), (101)"], "about": "Single points, in VASP unless another code is named, on r²SCAN+rVV10 structures that the learned potential PET-MAD searched, at 0 K with static nuclei. One-shot HSE06 is HSE06's energy and levels on r²SCAN+rVV10's orbitals, without self-consistency. Each member is in the lowest form that was found to keep its phase and its dopants' depth, and their sites in those needn't be alike. It hasn't been checked against measurements. A search with twice the effort, from another seed, found a lower form, by over 0.05 eV a cell, in 3 of 35 of the dopants' depths that keep their phase. The largest gain was 1.05 eV a cell, or 70% of their mean solution energy. A doped film often has several nearly tied forms, and which is lowest can change the vacuum's step by 1 eV, or as much as its whole size."}, {"for": ["polar orthorhombic (Pca2₁), (001), with 2 × (OH⁻ added on the polarisation's positive face and H⁺ added on its negative one)"], "about": "Single points, in VASP unless another code is named, on r²SCAN+rVV10 structures that the learned potential PET-MAD searched, at 0 K with static nuclei. One-shot HSE06 is HSE06's energy and levels on r²SCAN+rVV10's orbitals, without self-consistency. Each member is in the lowest form that was found to keep its phase and its dopants' depth, and their sites in those needn't be alike. It hasn't been checked against measurements. A search with twice the effort, from another seed, found a lower form, by over 0.05 eV a cell, in 3 of 35 of the dopants' depths that keep their phase. The largest gain was 1.05 eV a cell, or 70% of their mean solution energy. With hydrogen on the faces, the levels depend on which of several nearly tied arrangements is lowest. In 33 of our first 94 watered films with several forms, those within 0.1 eV of each other differed by over 0.5 eV in the vacuum's step, and by up to 1.9 eV, or 30% of an ionisation energy. A doped film often has several nearly tied forms, and which is lowest can change the vacuum's step by 1 eV, or as much as its whole size."}], "members": [{"member": "monoclinic (P2₁/c), (-111)", "note": "Its record lists doubts. With the dopants in the second layer, the O vacancy has ended at or partly at the top face, so the values there include its own segregation.", "r²SCAN+rVV10": -0.83, "r²SCAN": -0.84, "PBEsol": -0.81, "LDA": -0.81}, {"member": "monoclinic (P2₁/c), (001)", "note": "Its record lists doubts. With the dopants in the second layer, the O vacancy has ended at or partly at the top face, so the values there include its own segregation. "}, {"member": "polar orthorhombic (Pca2₁), (001), with 2 × (OH⁻ added on the polarisation's positive face and H⁺ added on its negative one)", "note": "Its record lists doubts. With the dopants in the middle, the bonds of a face's layer change by 0.47 Å, though the film passes our mark, so the values that count from it include that rearrangement. Its top is the polarisation's negative face.", "r²SCAN+rVV10": 0.9, "r²SCAN": 0.9, "PBEsol": 0.86, "LDA": 0.89}, {"member": "polar orthorhombic (Pca2₁), (100)", "note": "Its record lists doubts. With the dopants in the second layer, the O vacancy has ended at or partly at the top face, so the values there include its own segregation. With the dopants in the middle, the bonds of a face's layer change by 0.38 Å, though the film passes our mark, so the values that count from it include that rearrangement.", "r²SCAN+rVV10": -0.69, "r²SCAN": -0.7, "PBEsol": -0.68, "LDA": -0.67}, {"member": "tetragonal (P4₂/nmc), (101)", "note": "Its record lists doubts. With the dopants in the middle, the bonds of a face's layer change by 0.39 Å, though the film passes our mark, so the values that count from it include that rearrangement.", "r²SCAN+rVV10": -0.53, "r²SCAN": -0.53, "PBEsol": -0.54, "LDA": -0.53}]}]}